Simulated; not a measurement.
{"film": "amorphous Sn–Zn oxide (Sn:Zn = 1:1)", "defect": "one added H", "series": "Added H atoms in amorphous Sn–Zn oxide (Sn:Zn = 1:1), from site to site", "method": "Plane-wave PAW DFT in our DFT code, at the one k-point (¼, ¼, ¼) and at the film's own fixed lattice. r²SCAN found the structures, with the middle of a smooth cutoff at 330 eV in the searches and then at 540 eV. HSE06, DD-PBE0 and HISS are single points at those structures, at 510 eV. DD-PBE0 has 1/ε∞ = 0.263 of exact exchange, by the film's calculated ε∞, and HISS is a double range-separated hybrid. An even number of electrons was relaxed without spin, and then tested for a lower magnetic state in r²SCAN, but in the hybrids only at saddles with a narrow gap. \"HSE06, relaxed\" is no single point, but has each structure converged again in HSE06. At each charge DFT relaxed starting structures about the site, and for a full shell that stayed there a learned potential proposed more. The lowest form at the site was taken, which needn't be the lowest in the cell. Where hops were searched, it then settled, step by step, into any lower minimum that it reaches with its electrons kept, either over less than 0.2 eV or, if that minimum is no hop away, by a way no higher than its lowest hop. Values are for the settled form unless they say otherwise. H was searched throughout one sphere, of radius 3.5 Å about an O, so its forms lie at different places. At +1 it's a hydroxyl. At −1 it was searched as H⁻ on metal, and separately as a hydroxyl beside two electrons that metals trap within 4.2 Å of the H, and a level takes the lower of those in each method unless it says otherwise. That second search mostly began by drawing two metals together as the O between them made way, or by making room for a lone pair on any Sn, Sb or Ge. It had no learned potential, hops or settling, so how fast its form arises is unknown, and charge 0 wasn't started from it. A formation energy has the Fermi level at the conduction edge, counts O from ½O₂ and H from ½H₂ at rest, and has Kumagai and Oba's correction for a charge's images. A level (q/q′) is the Fermi level at which those charges tie. Levels are counted from the same method's conduction edge in the perfect cell, with its atoms at rest, so a negative one is in the gap and a positive one in the band. That edge is at Γ, from a 2×2×2 mesh. Electrons that spread over more than a quarter of the atoms are the band's, and give no value. Atoms' shares and charges, lengths and harmonic wavenumbers are r²SCAN's. A free energy adds the ideal gas and three modes for each atom that comes or goes, and no other change in the film's vibrations or edges. To see whether the glass itself had relaxed, each full shell's form was undone, with any missing O put back in the best of up to 25 holes. A form one hop away wasn't, and may include such a gain. It's the end of one of the lowest few hops, and others may end lower. A metal counts as bonded to O and to H within 2.6 and 2.35 Å for Sn and 2.5 and 2.25 Å for Zn. A bond to O is broken or made if it passes that by 0.15 Å on both sides. Coordinates are in Å from the O, the vacant site, the H or the middle of two H.", "film's_making": "The film is modelled by 6 cubic and periodic cells of 155 atoms, with no surface and no hydrogen of their own. They're fully oxidised (Sn at +4, Zn at +2), so no cation dopes them, and they have no carriers. A learned potential cooled each from a melt, at 30 K/ps from 1,900 to 700 K, at no pressure. Its cations began mixed at random, and cells so small can't show whether they would separate. r²SCAN relaxed the cells to zero pressure, though a cube keeps a shear stress, mostly of 1 to 2 GPa, and aged them: it put a vacancy (neutral, and +2) or a proton at each O, or a hydride beside each metal atom, relaxed, undid that and relaxed again, and kept forms that were over 0.04 eV lower with no O–O or metal–metal bond. A wider search can still find lower ones. A sputtered or ALD film isn't made so, and its structure may differ.", "known_errors": "A random sample of defects was repeated, across some tens of amorphous oxides of In or Sn with various other cations. At the same structures, 34 r²SCAN levels differed in VASP by 0.03 eV, and 70 formation energies by 0.05 (root mean squares; 2 and 4% of the gap). From each method's conduction edge, 136 levels lay on average 0.53 eV higher in r²SCAN than in the RPA with G₀W₀'s edge, and 0.38 higher in HSE06 (20 and 14% of G₀W₀'s gap). DD-PBE0's and HISS's differed from the RPA's by 2 and 4% of it (root mean squares), though their gaps are 19 and 23% wider. None of those was a one-electron level, or that of a hydroxyl's own search. At 16 sites in ten oxides with other cations than In, Ga and Zn, about 50% more starts were added to r²SCAN's search for a hydroxyl at −1. Fourteen kept their energy within 0.05 eV. One came out 0.09 eV higher, and one 0.74 lower, which lowers its level by about a third of r²SCAN's gap. The following tests are of the same methods in amorphous In–Ga–Zn oxides. At 34 sites r²SCAN's search was repeated with twice the effort and another seed. Of their 60 forms, 49 kept their energy within 0.05 eV. Seven came out lower, by up to 0.4 eV (about 30% of r²SCAN's gap), and four higher, by up to 0.75. Forms in five compositions were relaxed again in cells eight times as large, in r²SCAN at the lower cutoff and with no new search. Some bare vacancies then gave their electrons to the band, and fell by 0.4 to 1.5 eV (30% of r²SCAN's gap or more), so the small cell can hold forms that a film wouldn't. They were all three neutral ones whose filled level lay within 0.3 eV of the conduction edge, three of 13 from there to 0.7, and seven of nine at +1 within 0.6, but none of 13 deeper forms. With electrons kept at the defect, 39 levels moved by 0.05 eV (root mean square; 4% of that gap), and 81 formation energies by 0.06, but 20 others, in which more than five atoms move over 0.5 Å, by 0.18 (15%). Those tests were made before the hydroxyl was searched at −1. With about twice the starts its energy stayed within 0.05 eV at 17 of 24 sites, fell at six, by up to 0.3 eV (about 25% of r²SCAN's gap), and rose at one, by 0.4. A site then also starts from the whole cell's other minima, which lowered about one in eight, by a median of 0.3 eV and up to 1.2. Others may be missed by as much. In cells eight times as large, 20 forms with two electrons trapped beside one H were relaxed again too. Five of the nine whose filled level lay over r²SCAN's conduction edge or within 0.3 eV of it gave them to the band, but none of 11 deeper ones. With their electrons kept, their levels moved by 0.05 eV (root mean square; 3% of r²SCAN's gap). With the hydroxyl, 13 r²SCAN levels differed in VASP by 0.02 eV (2% of the gap), and 11 lay on average 0.57 eV over the RPA's, HSE06's 0.36 over, DD-PBE0's 0.04 under and HISS's 0.06 over (19, 12, 1 and 2% of G₀W₀'s gap). The correction for images puts its whole charge at the H, which by a model of two point charges lowers its level by about 0.02 eV.", "lab_check": "Nothing that this method gives for defects in this film has been checked against measurements. Against six measured amorphous oxides with Sn or Mg, HSE06's gaps were on average 31% too narrow, and HISS's and DD-PBE0's 12 and 15% off (root mean squares). What follows is of the same method in oxides of In, Ga and Zn alone. We found no measured thermodynamic level or formation energy of this defect in an amorphous film, so those and their trends with composition are unchecked. r²SCAN and HSE06 make H a shallow donor in crystalline ZnO, In₂O₃ and β-Ga₂O₃, as H or muonium is observed to be, while DD-PBE0 and HISS put its (+1/−1) level 0.3 eV under β-Ga₂O₃'s conduction edge. In dense amorphous InGaZnO₄ each method makes the lowest H⁺ stabler than the lowest H⁻ up to the conduction edge, in all eight cells, and in HSE06 no neutral atom was stable at any of 58 sites, as measured carriers and muons imply. A hydroxyl beside two trapped electrons, which was searched after that check, is stabler than the cell's lowest H⁺ at the edge in one of them in DD-PBE0 and HISS, and in none in r²SCAN or HSE06. With no bar set, H⁻'s filled level there (at the 50 or so sites where it stood out from the valence band) was on average 27% shallower in HSE06 than a measured state that grows with H but may be OH's, and 3 to 6% deeper in HISS and DD-PBE0. Five of hydrogen's harmonic wavenumbers in crystalline ZnO and In₂O₃ were 5.3% from measured ones in r²SCAN (root mean square, with the stretches' anharmonicity taken out), which just misses our bar of 5%. HSE06's gap of amorphous InGaZnO₄ is 21% under measured ones, and DD-PBE0's and HISS's are 8 to 9% over.", "cell": {"atoms": "Sn31 Zn31 O93", "side_Å": 12.42, "film's_density_g/cm³": 6.2}, "site": "cell 4, site 94, an O that was chosen at random, apart from its cell's others", "cell's_gap_eV": {"r²SCAN": 1.23, "HSE06": 2.33, "DD-PBE0": 3.16, "HISS": 3.25, "HSE06, relaxed": 2.43}, "calculated_static_permittivity_in_the_correction": 13.5, "charges": [{"charge": "+1", "starting_structures": "62, of which 13 went to another place or bonding", "hydrogen_is": "a hydroxyl", "hydrogen": [{"nearest_O_Å": 1.002, "next_O_Å": 1.62, "between_those_O_Å": 2.59, "nearest_O's_metals": "Zn at 2.01 Å (5 O), Zn at 2.15 Å (5 O), Sn at 2.18 Å (6 O)", "Bader_charge_e": 0.63}], "from_the_chosen_site_Å": 2.82, "film's_change": {"furthest_move": "Zn by 0.85 Å", "move_over_0.5_Å": "3 Zn and 2 O", "bonds_broken": "4 Zn–O", "bonds_made": "1 Sn–O and 4 Zn–O"}, "atoms_within_3.5_Å_xyz": "H 0.00 0.00 0.00; O -0.41 0.40 -0.82; O 1.08 -0.67 1.00; Zn -2.30 -0.30 -0.74; Sn 1.24 1.24 -1.97; Zn -1.15 2.39 -0.43; Sn 1.90 -1.88 -0.44; O -1.34 1.93 1.44; O 1.88 -0.63 -2.03; Sn 2.05 0.98 1.76; O -1.91 -2.10 0.56; O 2.49 1.65 -0.10; O 0.37 -3.24 -0.41; O 0.51 3.01 -1.46", "H's_wavenumbers_cm⁻¹": [2984, 1198, 1012], "formation_energy_eV": {"r²SCAN": -1.15, "HSE06": -1.05, "DD-PBE0": -0.71, "HISS": -0.76, "HSE06, relaxed": -0.99}, "of_which_the_images'_correction_in_r²SCAN_eV": 0.09}, {"charge": "0", "searched_without": "any start from the hydroxyl beside trapped electrons, which with one electron may be a form too, and the lowest", "starting_structures": "2, of which 2 gave electrons to the conduction band", "no_form": "r²SCAN found none here, and the hybrids weren't tried."}, {"charge": "−1", "searched_as": "H⁻ on metal", "starting_structures": "45, of which 3 went to another place or bonding and 15 gave electrons to the conduction band", "hydrogen_is": "H on metal", "hydrogen": [{"nearest_O_Å": 2.583, "its_metals": "Zn at 1.63 Å (3 O), Zn at 1.78 Å (3 O)", "Bader_charge_e": -0.4}], "from_the_chosen_site_Å": 2.53, "film's_change": {"furthest_move": "O by 1.35 Å", "move_over_0.5_Å": "2 O and 1 Zn", "bonds_broken": "4 Zn–O", "bonds_made": "1 Sn–O and 2 Zn–O"}, "atoms_within_3.5_Å_xyz": "H 0.00 0.00 0.00; Zn 0.49 -1.55 0.13; Zn 1.02 1.45 0.01; O 1.25 1.21 -1.91; O -2.58 0.03 0.58; O 1.58 -1.16 1.79; O -1.68 -0.09 -2.47; O -1.29 2.56 -0.86; Sn -0.62 1.60 -2.59; O 0.90 2.41 1.76; O -0.87 -2.99 0.45; O 2.29 -2.14 -0.75; Zn 3.15 -0.64 0.38; O 3.03 1.41 0.42; Zn -2.61 2.11 0.51", "H's_wavenumbers_cm⁻¹": [1537, 923, 612], "highest_filled_Kohn–Sham_level_with_over_8%_on_H,_where_near_or_over_the_valence_edge_eV": {"r²SCAN": -0.75, "HSE06": -1.7, "DD-PBE0": -2.51, "HISS": -2.51, "HSE06, relaxed": -1.79}, "formation_energy_eV": {"r²SCAN": 1.48, "HSE06": 1.32, "DD-PBE0": 0.95, "HISS": 0.79, "HSE06, relaxed": 1.27}, "of_which_the_images'_correction_in_r²SCAN_eV": 0.08, "to_add_for_a_free_energy_eV": {"for its H, against 0.05 bar of H₂": {"100 °C": 0.31}}}, {"charge": "−1", "searched_as": "a hydroxyl beside two trapped electrons", "starting_structures": "129, of which 55 gave electrons to the conduction band, 16 went to another place or bonding and 8 trapped their charge elsewhere in the film", "hydrogen_is": "a hydroxyl", "hydrogen": [{"nearest_O_Å": 0.976, "next_O_Å": 1.8, "between_those_O_Å": 2.75, "nearest_O's_metals": "Zn at 1.90 Å (4 O), Sn at 2.19 Å (4 O)", "Bader_charge_e": 0.6}], "trapped_electrons": {"of_the_highest_filled_level": "Sn with 4 O has 11% (and gains 0.59 e), Sn with 5 O has 10% (and gains 0.55 e)", "closest_of_those_metals": "Sn–Sn at 2.71 Å, against 3.11 in the perfect film"}, "from_the_chosen_site_Å": 2.84, "film's_change": {"furthest_move": "O by 1.01 Å", "move_over_0.5_Å": "4 O and 2 Zn", "bonds_broken": "2 Sn–O and 4 Zn–O", "bonds_made": "2 Sn–O and 2 Zn–O"}, "atoms_within_3.5_Å_xyz": "H 0.00 0.00 0.00; O 0.75 -0.04 0.63; O -1.63 -0.24 -0.74; Zn 2.00 1.30 0.17; Sn -1.82 -1.68 0.81; Sn 0.78 -2.06 1.47; O -1.41 2.18 1.07; Sn -2.40 1.65 -0.77; O 0.55 -1.32 -2.77; O -0.87 2.16 -2.09; Sn -1.53 -1.37 -2.55; O 2.13 -2.58 0.12; O -2.54 -0.32 2.19; O -1.59 -2.78 -1.15; Zn 1.53 -2.56 -1.71", "H's_wavenumbers_cm⁻¹": [3464, 1165, 651], "trapped_electrons'_Kohn–Sham_level_eV": {"r²SCAN": -0.89, "HSE06": -1.69, "DD-PBE0": -2.47, "HISS": -2.43, "HSE06, relaxed": -1.77}, "formation_energy_eV": {"r²SCAN": 0.1, "HSE06": -0.31, "DD-PBE0": -0.7, "HISS": -0.95, "HSE06, relaxed": -0.37}, "of_which_the_images'_correction_in_r²SCAN_eV": 0.05, "relaxed_at_+1,_in_r²SCAN_at_the_lower_cutoff": {"over_the_form_given_at_+1_eV": 0.91, "film's_furthest_atom_from_its_first_place_Å": 0.64}}], "level_(+1/−1)_from_the_conduction_edge_eV": {"r²SCAN": 0.62, "HSE06": 0.37, "DD-PBE0": 0.01, "HISS": -0.09, "HSE06, relaxed": 0.31}, "that_level_with_each_form_at_−1_eV": {"searched as H⁻ on metal": {"r²SCAN": 1.31, "HSE06": 1.19, "DD-PBE0": 0.83, "HISS": 0.77, "HSE06, relaxed": 1.13}, "searched as a hydroxyl beside two trapped electrons": {"r²SCAN": 0.62, "HSE06": 0.37, "DD-PBE0": 0.01, "HISS": -0.09, "HSE06, relaxed": 0.31}}, "stable_charge_at_the_conduction_edge,_before_any_hop": {"r²SCAN": "+1", "HSE06": "+1", "DD-PBE0": "+1", "HISS": "−1", "HSE06, relaxed": "+1"}, "those_methods_agree_on_it": false, "notes": ["At charge +1, the film doesn't go back once the defect is undone, but in r²SCAN stays 0.07 eV over where it began."], "note_on_the_runs": "A run of rough relaxations has up to four, with the time of all and the steps of the longest.", "run_times": ["rough r²SCAN relaxations of a search, in our DFT code, 68 runs (155 to 156 atoms): 82 to 3,089 s each on 4 vCPUs (AMD EPYC, Intel Xeon).", "relaxations with a learned potential, and not DFT, 2 runs (156 atoms): 6 s each on one shared H100.", "r²SCAN relaxation and single point, in our DFT code, 5 runs (155 to 156 atoms): 173 to 528 s each on 8 vCPUs (AMD EPYC, Intel Xeon).", "single points in HSE06, DD-PBE0, HISS, with the search for lower states, in our DFT code, 4 runs (155 to 156 atoms): 37 to 57 s each on one H100.", "HSE06 relaxation and single point, in our DFT code, 4 runs (155 to 156 atoms): 20 to 25 s each on one H100.", "r²SCAN force constants by finite differences, in our DFT code, 3 runs (156 atoms): 285 to 648 s each on 8 vCPUs (Intel Xeon).", "the molecule H₂ in each method, in our DFT code (2 atoms): 148 s on 8 vCPUs (AMD EPYC).", "single points in r²SCAN, HSE06, DD-PBE0, HISS, with the search for lower states, in our DFT code (155 atoms): 147 s on one H100.", "single points in HSE06, with the search for lower states, in our DFT code (155 atoms): 39 s on one H100."]}